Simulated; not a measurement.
{"material": "amorphous Hf₀.₇Ta₀.₃O₂.₁₅ on Si", "family": "amorphous insulators on silicon, germanium and other cubic channels", "design": {"channel": "Si", "host": "Hf", "guest": "Ta", "share": 0.3, "nitrogen": 0}, "what": "one periodic stack of amorphous Hf₀.₇Ta₀.₃O₂.₁₅ and Si(001), with two interfaces", "formula": "Hf24Ta10O89Si88", "method": "A stack is periodic, with two abrupt interfaces on Si(001), and has no native oxide, interlayer, hydrogen or fixed charge. The insulator has just enough extra anions to take the electrons of the faces' cut bonds. The insulator was melted and quenched between the faces by the learned potential PET-MAD, with every mass set to 25 u, under restraints that keep the channel whole, its back bonds free of anions, the anions apart and the film unpolarised. Then r²SCAN relaxed it for up to about eight steps at one k-point, with the channel's inner planes held, and lined up the two sides by the potentials at their atoms. The insulator's edges are medians over 6 cells of the glass alone, which PET-MAD quenched and r²SCAN relaxed. They are from PBE0 with 1/ε∞ of exact exchange, in one snapshot of PET-MAD's zero-point and 300 K vibrations. The channel's edges are HSE06's at r²SCAN's lattice, with the valence edge raised as spin–orbit coupling raises r²SCAN's. The code is our DFT code, but for the channel's lattice and spin–orbit shift and the glass's ε∞, which are VASP's.", "check_against_measurements": {"summary": "This method failed its check, against internal photoemission from one group on 12 channels and photoemission from seven groups on silicon. Between channels, a change in the insulator's conduction edge over the channel's valence edge was 0.68 eV off (root mean square), where 0.5 was allowed and predicting no change gives 0.70. A change of insulator was 0.69 eV off for electrons, against 0.64, and 0.87 for holes, against 0.92. Without silica, both were about twice as far off as predicting no change. Against internal photoemission, the conduction edges of insulators other than silica lay 0.5 eV too low on silicon, on average, and 0.5 eV too high on germanium. Barriers for holes were 0.7 eV too high on average, and Al₂O₃'s and HfO₂'s on silicon 0.9 to 2.3 eV too high. Nine of the alloy channels weren't compared, SiGe among them. The channel's gap, which the barrier for electrons subtracts, is unchecked, as are the density, the permittivity and the bonds.", "properties": {}}, "caveats": ["The potential feels no long-range field, and it sets where the ions near the interface end up, and so the interface's dipole. Melting eight pairs again in r²SCAN moved their mean barriers by up to 0.7 eV, and the standard errors leave that out.", "A stack has a gap if r²SCAN gives it over 0.3 eV at its one k-point. The others are averaged in, and the mean is unsound if they are the majority.", "By our own rule, a cell is partly crystallised if its cations' strongest Bragg peak is over half a perfect crystal's. Glassy ones have 0.15 to 0.4 of it, and some lie between.", "The hybrid's gaps of these glasses can miss those of real films by about 2 eV either way. Silica's is 9.9 eV against a measured 8.9 (Afanas'ev and Stesmans, 2000)."], "against_photoemission": "This very pair wasn't compared. In the check's HfO₂ on Si, the insulator's conduction edge over the channel's valence edge is 0.65 eV below the median of 3 series of measurements (whose values span 0.1 eV), and the barrier for holes is 1.12 eV above the median of 6 series of measurements (whose values span 0.6 eV). In the check's Hf₀.₇Si₀.₃O₂ on Si, the insulator's conduction edge over the channel's valence edge is 0.37 eV below the median of 2 series of measurements (whose values span 0.5 eV), and the barrier for holes is 1.20 eV above the median of 2 series of measurements (whose values span 0.6 eV). In the check's Hf₀.₉Si₀.₁O₂ on Si, the insulator's conduction edge over the channel's valence edge is 0.25 eV below one group's measured value, and the barrier for holes is 0.63 eV above one group's measured value. This design may miss by another amount.", "this_stack": {"electron_barrier_ev": 0.742, "hole_barrier_ev": 3.902, "r2scan_gap_at_one_k_point_ev": 1.044}, "mean_of_all_stacks": {"electron_barrier_ev": 1.02, "hole_barrier_ev": 3.621, "percent_with_a_gap": 100.0}, "partly_crystallised": false, "strongest_bragg_peak_of_the_cations": 0.173, "mean_atom_of_the_channel_faces": {"bonds_to_insulator_anions": 2.0, "bonds_to_insulator_cations": 0.0, "bonds_along_the_face": 0.0, "share_with_under_four_bonds": 0.0}, "largest_force_left_ev_angstrom": 0.126, "quench_ps": 13.8, "structure_from_learned_potential": {"lattice_angstrom": [[10.88, 0.0, 0.0], [0.0, 10.88, 0.0], [0.0, 0.0, 30.39]], "sites_fractional": [["Si", 0.0246, 0.0182, 0.4521], ["Si", 0.2351, 0.2193, 0.4469], ["Si", 0.9653, 0.4643, 0.445], ["Si", 0.2528, 0.7734, 0.453], ["Si", 0.4641, 0.9786, 0.4531], ["Si", 0.7477, 0.2721, 0.4464], ["Si", 0.5146, 0.5106, 0.4462], ["Si", 0.7267, 0.7164, 0.4474], ["Si", 0.1225, 0.3659, 0.4045], ["Si", 0.3699, 0.1126, 0.4007], ["Si", 0.1222, 0.8775, 0.4032], ["Si", 0.3622, 0.6242, 0.4081], ["Si", 0.6178, 0.3756, 0.3982], ["Si", 0.8683, 0.1205, 0.4088], ["Si", 0.6196, 0.875, 0.409], ["Si", 0.8722, 0.6192, 0.402], ["Si", 0.9942, 0.2431, 0.3598], ["Si", 0.2452, 0.9946, 0.3561], ["Si", 0.9988, 0.7487, 0.3592], ["Si", 0.2456, 0.4979, 0.3604], ["Si", 0.494, 0.2439, 0.3575], ["Si", 0.7466, 0.9967, 0.3616], ["Si", 0.4951, 0.7481, 0.3615], ["Si", 0.7478, 0.499, 0.356], ["Si", 0.125, 0.125, 0.3132], ["Si", 0.375, 0.375, 0.3132], ["Si", 0.125, 0.625, 0.3132], ["Si", 0.375, 0.875, 0.3132], ["Si", 0.625, 0.125, 0.3132], ["Si", 0.875, 0.375, 0.3132], ["Si", 0.625, 0.625, 0.3132], ["Si", 0.875, 0.875, 0.3132], ["Si", 0.0, 0.0, 0.2685], ["Si", 0.25, 0.25, 0.2685], ["Si", 0.0, 0.5, 0.2685], ["Si", 0.25, 0.75, 0.2685], ["Si", 0.5, 0.0, 0.2685], ["Si", 0.75, 0.25, 0.2685], ["Si", 0.5, 0.5, 0.2685], ["Si", 0.75, 0.75, 0.2685], ["Si", 0.125, 0.375, 0.2237], ["Si", 0.375, 0.125, 0.2237], ["Si", 0.125, 0.875, 0.2237], ["Si", 0.375, 0.625, 0.2237], ["Si", 0.625, 0.375, 0.2237], ["Si", 0.875, 0.125, 0.2237], ["Si", 0.625, 0.875, 0.2237], ["Si", 0.875, 0.625, 0.2237], ["Si", 0.0, 0.25, 0.179], ["Si", 0.25, 0.0, 0.179], ["Si", 0.0, 0.75, 0.179], ["Si", 0.25, 0.5, 0.179], ["Si", 0.5, 0.25, 0.179], ["Si", 0.75, 0.0, 0.179], ["Si", 0.5, 0.75, 0.179], ["Si", 0.75, 0.5, 0.179], ["Si", 0.125, 0.125, 0.1342], ["Si", 0.375, 0.375, 0.1342], ["Si", 0.125, 0.625, 0.1342], ["Si", 0.375, 0.875, 0.1342], ["Si", 0.625, 0.125, 0.1342], ["Si", 0.875, 0.375, 0.1342], ["Si", 0.625, 0.625, 0.1342], ["Si", 0.875, 0.875, 0.1342], ["Si", 0.0004, 0.0044, 0.0871], ["Si", 0.2512, 0.2448, 0.0889], ["Si", 0.0039, 0.499, 0.0909], ["Si", 0.2424, 0.7558, 0.0909], ["Si", 0.5049, 0.9967, 0.0883], ["Si", 0.7482, 0.2518, 0.0876], ["Si", 0.5036, 0.5012, 0.0904], ["Si", 0.7467, 0.7505, 0.0891], ["Si", 0.1238, 0.372, 0.0457], ["Si", 0.3815, 0.1217, 0.0437], ["Si", 0.133, 0.8835, 0.0418], ["Si", 0.3693, 0.6276, 0.0515], ["Si", 0.6314, 0.387, 0.0424], ["Si", 0.8712, 0.1275, 0.0409], ["Si", 0.6224, 0.8684, 0.0405], ["Si", 0.8835, 0.6295, 0.0484], ["Si", 0.9819, 0.2738, 0.9985], ["Si", 0.2857, 0.9778, 0.9951], ["Si", 0.9838, 0.7733, 0.003], ["Si", 0.2751, 0.4814, 0.0072], ["Si", 0.482, 0.277, 0.003], ["Si", 0.768, 0.9774, 0.9964], ["Si", 0.4693, 0.7511, 0.0014], ["Si", 0.7879, 0.4936, 0.0], ["O", 0.9978, 0.9472, 0.4981], ["O", 0.047, 0.8977, 0.6125], ["O", 0.0621, 0.8092, 0.727], ["O", 0.7393, 0.3837, 0.646], ["O", 0.0504, 0.2281, 0.9542], ["O", 0.2617, 0.2804, 0.6363], ["Hf", 0.4726, 0.1707, 0.739], ["O", 0.4153, 0.5469, 0.7153], ["O", 0.3399, 0.3047, 0.7314], ["O", 0.9895, 0.1757, 0.7816], ["Hf", 0.813, 0.5567, 0.6452], ["O", 0.5792, 0.3307, 0.7601], ["Hf", 0.9447, 0.126, 0.7165], ["O", 0.8239, 0.317, 0.7274], ["O", 0.7277, 0.7256, 0.624], ["Hf", 0.6026, 0.5962, 0.9145], ["Hf", 0.7843, 0.6815, 0.8118], ["O", 0.4911, 0.0559, 0.4975], ["Hf", 0.1557, 0.0769, 0.7962], ["Ta", 0.1061, 0.5304, 0.5444], ["Ta", 0.3567, 0.991, 0.5931], ["O", 0.0665, 0.676, 0.5712], ["O", 0.8739, 0.3612, 0.8207], ["O", 0.1722, 0.7422, 0.4969], ["O", 0.233, 0.3462, 0.8955], ["O", 0.857, 0.3692, 0.4605], ["O", 0.1266, 0.1256, 0.4642], ["O", 0.5437, 0.263, 0.6795], ["O", 0.7979, 0.0545, 0.8279], ["Hf", 0.4434, 0.5332, 0.5582], ["O", 0.1995, 0.7428, 0.666], ["O", 0.1197, 0.0485, 0.7279], ["O", 0.4848, 0.4493, 0.4939], ["O", 0.4877, 0.6018, 0.8606], ["O", 0.3971, 0.8839, 0.8528], ["O", 0.0393, 0.1381, 0.8642], ["Ta", 0.6991, 0.9088, 0.8914], ["O", 0.0018, 0.2295, 0.668], ["Hf", 0.3495, 0.6341, 0.6523], ["Hf", 0.1267, 0.9203, 0.6768], ["O", 0.2435, 0.0482, 0.9503], ["O", 0.4197, 0.1466, 0.5791], ["O", 0.1691, 0.6211, 0.7612], ["Hf", 0.436, 0.0546, 0.8351], ["O", 0.6002, 0.4171, 0.8882], ["O", 0.5013, 0.64, 0.9669], ["O", 0.2419, 0.9341, 0.5536], ["O", 0.2696, 0.4999, 0.5358], ["O", 0.6172, 0.6171, 0.4553], ["Hf", 0.0742, 0.6376, 0.7006], ["Hf", 0.0481, 0.759, 0.7904], ["O", 0.1163, 0.3852, 0.7521], ["Hf", 0.6106, 0.2303, 0.8987], ["O", 0.9607, 0.6766, 0.8424], ["Ta", 0.1795, 0.507, 0.9035], ["O", 0.4988, 0.0283, 0.694], ["O", 0.8547, 0.84, 0.8973], ["Hf", 0.3696, 0.7183, 0.8345], ["O", 0.3652, 0.4714, 0.801], ["Hf", 0.489, 0.2411, 0.5133], ["O", 0.3778, 0.8617, 0.9827], ["O", 0.5617, 0.0557, 0.7834], ["Hf", 0.9057, 0.6601, 0.9068], ["O", 0.5007, 0.251, 0.8429], ["O", 0.609, 0.7876, 0.9152], ["Hf", 0.1734, 0.1727, 0.9096], ["Ta", 0.8741, 0.8592, 0.632], ["Ta", 0.2807, 0.4583, 0.7462], ["O", 0.358, 0.6728, 0.5905], ["Hf", 0.5473, 0.6668, 0.7364], ["O", 0.2294, 0.5444, 0.9605], ["O", 0.5355, 0.2269, 0.9567], ["O", 0.7223, 0.0085, 0.9465], ["O", 0.9267, 0.7134, 0.6628], ["O", 0.8713, 0.8304, 0.7826], ["O", 0.6486, 0.8303, 0.7262], ["O", 0.1376, 0.9039, 0.8111], ["O", 0.0166, 0.709, 0.9566], ["O", 0.2717, 0.0022, 0.6447], ["O", 0.3732, 0.3764, 0.9907], ["Hf", 0.1038, 0.3629, 0.6484], ["O", 0.7766, 0.0728, 0.7317], ["O", 0.3218, 0.2585, 0.4879], ["O", 0.8636, 0.838, 0.5687], ["O", 0.683, 0.5471, 0.7002], ["O", 0.879, 0.8769, 0.9928], ["O", 0.9166, 0.5943, 0.7619], ["O", 0.4245, 0.7392, 0.7744], ["O", 0.5814, 0.0502, 0.879], ["O", 0.3662, 0.8684, 0.4656], ["O", 0.9436, 0.9712, 0.6772], ["O", 0.8796, 0.38, 0.9865], ["O", 0.509, 0.3507, 0.5671], ["O", 0.0134, 0.5016, 0.9036], ["Hf", 0.5339, 0.4305, 0.8224], ["O", 0.7495, 0.6153, 0.8718], ["Ta", 0.6739, 0.3713, 0.7031], ["O", 0.6582, 0.243, 0.4878], ["O", 0.2225, 0.6315, 0.8636], ["O", 0.4329, 0.4791, 0.6264], ["O", 0.7919, 0.2286, 0.8915], ["O", 0.5896, 0.6466, 0.5516], ["Hf", 0.9427, 0.4146, 0.7641], ["Hf", 0.0798, 0.8481, 0.5446], ["Hf", 0.7229, 0.9552, 0.7756], ["O", 0.6397, 0.5737, 0.7878], ["O", 0.4963, 0.9035, 0.6107], ["O", 0.7842, 0.7309, 0.4973], ["O", 0.2662, 0.1131, 0.8541], ["O", 0.0642, 0.4148, 0.5874], ["O", 0.8321, 0.555, 0.578], ["Hf", 0.435, 0.2957, 0.6254], ["O", 0.9677, 0.4894, 0.6767], ["O", 0.4872, 0.7436, 0.6755], ["O", 0.334, 0.093, 0.7755], ["O", 0.728, 0.957, 0.6441], ["Ta", 0.8883, 0.1937, 0.842], ["Ta", 0.7515, 0.6933, 0.5577], ["Ta", 0.5796, 0.8995, 0.6682], ["O", 0.2076, 0.5064, 0.6805], ["O", 0.0171, 0.5131, 0.4925], ["O", 0.7645, 0.5703, 0.9534], ["O", 0.6748, 0.8326, 0.8294]]}, "structure_after_r2scan": {"lattice_angstrom": [[10.88, 0.0, 0.0], [0.0, 10.88, 0.0], [0.0, 0.0, 30.39]], "sites_fractional": [["Si", 0.0288, 0.0199, 0.4496], ["Si", 0.2382, 0.2204, 0.4452], ["Si", 0.9686, 0.4629, 0.4463], ["Si", 0.2568, 0.7741, 0.4496], ["Si", 0.4671, 0.9782, 0.4525], ["Si", 0.7511, 0.2722, 0.4452], ["Si", 0.5184, 0.5126, 0.4442], ["Si", 0.73, 0.7163, 0.4466], ["Si", 0.1243, 0.3677, 0.4048], ["Si", 0.3744, 0.1141, 0.4005], ["Si", 0.1245, 0.8788, 0.4018], ["Si", 0.3648, 0.6235, 0.407], ["Si", 0.622, 0.3764, 0.3975], ["Si", 0.8707, 0.1211, 0.4084], ["Si", 0.6233, 0.876, 0.4093], ["Si", 0.8771, 0.6189, 0.4029], ["Si", 0.996, 0.2446, 0.3596], ["Si", 0.2482, 0.9968, 0.3555], ["Si", 0.9998, 0.7492, 0.3586], ["Si", 0.2463, 0.4982, 0.3597], ["Si", 0.4966, 0.2456, 0.357], ["Si", 0.7481, 0.9977, 0.361], ["Si", 0.4972, 0.7493, 0.3612], ["Si", 0.7509, 0.5013, 0.3558], ["Si", 0.125, 0.125, 0.3132], ["Si", 0.375, 0.375, 0.3132], ["Si", 0.125, 0.625, 0.3132], ["Si", 0.375, 0.875, 0.3132], ["Si", 0.625, 0.125, 0.3132], ["Si", 0.875, 0.375, 0.3132], ["Si", 0.625, 0.625, 0.3132], ["Si", 0.875, 0.875, 0.3132], ["Si", 0.0, 0.0, 0.2685], ["Si", 0.25, 0.25, 0.2685], ["Si", 0.0, 0.5, 0.2685], ["Si", 0.25, 0.75, 0.2685], ["Si", 0.5, 0.0, 0.2685], ["Si", 0.75, 0.25, 0.2685], ["Si", 0.5, 0.5, 0.2685], ["Si", 0.75, 0.75, 0.2685], ["Si", 0.125, 0.375, 0.2237], ["Si", 0.375, 0.125, 0.2237], ["Si", 0.125, 0.875, 0.2237], ["Si", 0.375, 0.625, 0.2237], ["Si", 0.625, 0.375, 0.2237], ["Si", 0.875, 0.125, 0.2237], ["Si", 0.625, 0.875, 0.2237], ["Si", 0.875, 0.625, 0.2237], ["Si", 0.0, 0.25, 0.179], ["Si", 0.25, 0.0, 0.179], ["Si", 0.0, 0.75, 0.179], ["Si", 0.25, 0.5, 0.179], ["Si", 0.5, 0.25, 0.179], ["Si", 0.75, 0.0, 0.179], ["Si", 0.5, 0.75, 0.179], ["Si", 0.75, 0.5, 0.179], ["Si", 0.125, 0.125, 0.1342], ["Si", 0.375, 0.375, 0.1342], ["Si", 0.125, 0.625, 0.1342], ["Si", 0.375, 0.875, 0.1342], ["Si", 0.625, 0.125, 0.1342], ["Si", 0.875, 0.375, 0.1342], ["Si", 0.625, 0.625, 0.1342], ["Si", 0.875, 0.875, 0.1342], ["Si", 0.0005, 0.0041, 0.0867], ["Si", 0.2517, 0.2459, 0.0886], ["Si", 0.0028, 0.5007, 0.091], ["Si", 0.243, 0.7552, 0.0903], ["Si", 0.5043, 0.9983, 0.0881], ["Si", 0.7492, 0.2522, 0.0871], ["Si", 0.5035, 0.5015, 0.09], ["Si", 0.747, 0.7508, 0.0888], ["Si", 0.1261, 0.3772, 0.046], ["Si", 0.3837, 0.1256, 0.0426], ["Si", 0.1334, 0.8839, 0.0408], ["Si", 0.3709, 0.628, 0.0501], ["Si", 0.6326, 0.3892, 0.0417], ["Si", 0.8747, 0.1304, 0.0398], ["Si", 0.6244, 0.8721, 0.0402], ["Si", 0.8826, 0.6295, 0.0473], ["Si", 0.9861, 0.2812, 0.9989], ["Si", 0.2871, 0.9817, 0.9953], ["Si", 0.9842, 0.7722, 0.0023], ["Si", 0.2769, 0.4819, 0.0055], ["Si", 0.486, 0.28, 0.0014], ["Si", 0.7726, 0.9787, 0.9962], ["Si", 0.4708, 0.7573, 0.0017], ["Si", 0.7873, 0.4955, 0.9981], ["O", 0.0036, 0.9491, 0.4963], ["O", 0.0575, 0.9112, 0.6097], ["O", 0.0886, 0.801, 0.7244], ["O", 0.7549, 0.3939, 0.6458], ["O", 0.066, 0.2395, 0.9562], ["O", 0.2694, 0.2843, 0.6334], ["Hf", 0.4935, 0.1698, 0.7353], ["O", 0.4183, 0.5495, 0.7141], ["O", 0.3581, 0.2975, 0.7211], ["O", 0.0182, 0.1244, 0.7857], ["Hf", 0.818, 0.5663, 0.6459], ["O", 0.5865, 0.3343, 0.7577], ["Hf", 0.9708, 0.1211, 0.717], ["O", 0.8381, 0.3308, 0.7288], ["O", 0.7327, 0.7399, 0.6264], ["Hf", 0.5953, 0.6119, 0.9106], ["Hf", 0.7824, 0.6865, 0.8113], ["O", 0.4889, 0.0487, 0.4997], ["Hf", 0.1836, 0.041, 0.7916], ["Ta", 0.1086, 0.5302, 0.5471], ["Ta", 0.3791, 0.9859, 0.5861], ["O", 0.0762, 0.6827, 0.5703], ["O", 0.9482, 0.3465, 0.8111], ["O", 0.1774, 0.7436, 0.4942], ["O", 0.2337, 0.348, 0.8915], ["O", 0.8582, 0.3695, 0.4617], ["O", 0.13, 0.1269, 0.4625], ["O", 0.5646, 0.2641, 0.6761], ["O", 0.8079, 0.0501, 0.8302], ["Hf", 0.4521, 0.5312, 0.555], ["O", 0.2189, 0.7502, 0.659], ["O", 0.1515, 0.0422, 0.7229], ["O", 0.4865, 0.4509, 0.4922], ["O", 0.4728, 0.615, 0.8566], ["O", 0.4114, 0.9008, 0.8506], ["O", 0.0254, 0.1332, 0.8768], ["Ta", 0.711, 0.9224, 0.8894], ["O", 0.0038, 0.216, 0.6637], ["Hf", 0.3667, 0.6364, 0.6475], ["Hf", 0.1486, 0.923, 0.6713], ["O", 0.2493, 0.05, 0.9491], ["O", 0.4318, 0.148, 0.5781], ["O", 0.1313, 0.5761, 0.7549], ["Hf", 0.4477, 0.0725, 0.8335], ["O", 0.5886, 0.4321, 0.8849], ["O", 0.503, 0.6546, 0.964], ["O", 0.2541, 0.9342, 0.5494], ["O", 0.2722, 0.4986, 0.5398], ["O", 0.62, 0.6185, 0.4559], ["Hf", 0.0915, 0.645, 0.6907], ["Hf", 0.0443, 0.7415, 0.7869], ["O", 0.1244, 0.3516, 0.7282], ["Hf", 0.6157, 0.2479, 0.8956], ["O", 0.9599, 0.6776, 0.8415], ["Ta", 0.1791, 0.5077, 0.9014], ["O", 0.5175, 0.0267, 0.691], ["O", 0.858, 0.8388, 0.8946], ["Hf", 0.3528, 0.7441, 0.8325], ["O", 0.3506, 0.4541, 0.7945], ["Hf", 0.4913, 0.2376, 0.5119], ["O", 0.3793, 0.8663, 0.9823], ["O", 0.5782, 0.0645, 0.7823], ["Hf", 0.9037, 0.6561, 0.9065], ["O", 0.497, 0.2617, 0.8417], ["O", 0.6125, 0.8009, 0.9092], ["Hf", 0.1772, 0.1755, 0.9099], ["Ta", 0.8874, 0.8701, 0.6304], ["Ta", 0.2876, 0.4431, 0.7369], ["O", 0.3742, 0.6792, 0.5867], ["Hf", 0.547, 0.6744, 0.7361], ["O", 0.2295, 0.5447, 0.9585], ["O", 0.5451, 0.2366, 0.9544], ["O", 0.7321, 0.0125, 0.9452], ["O", 0.9428, 0.7187, 0.6574], ["O", 0.886, 0.8363, 0.7806], ["O", 0.6573, 0.8328, 0.726], ["O", 0.1786, 0.8593, 0.8074], ["O", 0.0143, 0.7071, 0.9553], ["O", 0.2943, 0.998, 0.6377], ["O", 0.3745, 0.3767, 0.9882], ["Hf", 0.1105, 0.3535, 0.6519], ["O", 0.8003, 0.0812, 0.7327], ["O", 0.3251, 0.2586, 0.4868], ["O", 0.8683, 0.8483, 0.5681], ["O", 0.6851, 0.5531, 0.6998], ["O", 0.879, 0.8744, 0.9905], ["O", 0.8959, 0.6012, 0.7636], ["O", 0.4156, 0.7387, 0.7728], ["O", 0.5918, 0.067, 0.8769], ["O", 0.3702, 0.8667, 0.4637], ["O", 0.9637, 0.9667, 0.679], ["O", 0.8815, 0.3836, 0.9837], ["O", 0.5144, 0.3506, 0.5651], ["O", 0.0126, 0.5016, 0.9015], ["Hf", 0.5204, 0.4459, 0.8211], ["O", 0.7469, 0.6165, 0.8696], ["Ta", 0.6877, 0.3764, 0.7031], ["O", 0.6582, 0.2376, 0.4855], ["O", 0.2195, 0.6315, 0.8607], ["O", 0.4472, 0.4807, 0.6242], ["O", 0.7911, 0.2572, 0.8786], ["O", 0.5973, 0.6489, 0.5511], ["Hf", 0.9724, 0.4363, 0.7557], ["Hf", 0.092, 0.8516, 0.5409], ["Hf", 0.7381, 0.9615, 0.7753], ["O", 0.631, 0.5798, 0.7874], ["O", 0.5217, 0.9048, 0.607], ["O", 0.7893, 0.7329, 0.4968], ["O", 0.2606, 0.1074, 0.8496], ["O", 0.0657, 0.4248, 0.593], ["O", 0.8374, 0.568, 0.5789], ["Hf", 0.4446, 0.2962, 0.6239], ["O", 0.973, 0.4965, 0.6793], ["O", 0.4977, 0.7461, 0.6737], ["O", 0.3536, 0.0946, 0.7722], ["O", 0.7468, 0.9698, 0.6452], ["Ta", 0.9082, 0.1914, 0.8395], ["Ta", 0.7555, 0.7041, 0.5572], ["Ta", 0.5988, 0.8974, 0.665], ["O", 0.2218, 0.5131, 0.6735], ["O", 0.0231, 0.5073, 0.4945], ["O", 0.7587, 0.5714, 0.951], ["O", 0.6804, 0.8399, 0.8254]]}, "definitions": "The barrier for holes is the channel's valence edge less the insulator's, and that for electrons is the insulator's conduction edge less the channel's. By our own rule, the glass's valence edge passes over one filled level for every 20 anions, which in oxides usually puts it 0.2 to 0.7 eV under the highest, and with nitrogen can put it further. Its conduction edge passes over up to as many empty levels that are spread over fewer than ten atoms.", "run_times": ["r²SCAN and HSE06 on the channel's crystal in our DFT code (8 atoms): 26 s on 16 vCPUs (Intel Xeon).", "melt, quench and vibrations of the glass with PET-MAD, 6 runs (104 atoms): 1,465 to 3,469 s each on 4 vCPUs (AMD EPYC, Intel Xeon).", "r²SCAN relaxation of the glass in our DFT code, 6 runs (104 atoms): 164 to 480 s each on 16 vCPUs (AMD EPYC).", "levels of the glass in our DFT code, once with HSE06 and twice with dielectric-dependent PBE0, 6 runs (104 atoms): 425 to 805 s each on 16 vCPUs (AMD EPYC, Intel Xeon).", "melt and quench of the insulator on the channel with PET-MAD, 10 runs (211 atoms): 622 to 1,787 s each on 16 vCPUs (AMD EPYC, Intel Xeon).", "r²SCAN relaxation of the stack in our DFT code, 10 runs (211 atoms): 132 to 311 s each on 16 vCPUs (AMD EPYC, Intel Xeon)."]}